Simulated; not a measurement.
{"formula": "YScPt2Ga4", "space_group": "Amm2", "property": "surface energy and work function", "of": {"face": "(0 0 1)", "terminations": ["Sc, with 2 Ga at 0.41 Å beneath it as cut", "Y, with 2 Ga at 0.47 Å beneath it as cut"]}, "method": {"name": "r²SCAN on a slab", "program": "dft", "known_error": "In our r²SCAN tests, work functions were 0.2 eV too low on average and up to 0.7 (37 faces of 16 crystals), and five elements' mean surface energies within 21% of measurement; compounds' are untested."}, "notes": ["The surface stress is rough: in our test on one face of a metal, it went from 0.8 to 1.9 N/m with the mesh and the thickness.", "The slab's two sides differ, so its energy and stress are their means, and any pair of numbers is in the order of the terminations.", "The slab is bare and stoichiometric. A learned potential (PET-OMat) chose its cut and starting positions, from which r²SCAN relaxed it, with its middle held. A reconstruction may have been missed, and no other thickness was tried.", "The values leave out spin–orbit coupling."], "structure": {"cell": {"a": 6.584, "b": 4.303, "c": 9.94}, "sites": [["Y", "2a", 0, 0, 0], ["Sc", "2b", 0.5, 0, 0.1705], ["Pt", "2a", 0, 0, 0.2878], ["Pt", "2b", 0.5, 0, 0.8823], ["Ga", "4c", 0.2037, 0, 0.7122], ["Ga", "4c", 0.3052, 0, 0.4529]], "relaxed_in": "r²SCAN", "starting_structure": "a calculated one from the Open Quantum Materials Database", "slab": {"atoms": 24, "thickness_A": 14.9, "surface_cell": {"a": 4.3, "b": 6.58, "gamma": 90.0}}}, "values": {"mean_surface_energy_J_per_m2": 1.34, "work_function_eV": [3.87, 3.22], "mean_tensile_surface_stress_averaged_over_directions_N_per_m": 1.0, "outer_atoms_move_out_from_slab_middle_A": [{"Sc": -0.28}, {"Y": -0.07}]}, "ground_state": {"method": "r²SCAN", "program": "dft", "energy_above_hull_meV_per_atom": 7, "magnetic_order": "none"}, "notes_on_the_results": {"notes": ["The cut breaks 14.1 Sc–Ga (3.31 Å), 14.1 Y–Ga (3.30 Å), 7.1 Ga–Ga (2.66 Å), 3.5 Sc–Pt (2.86 Å) and 3.5 Y–Pt (2.86 Å) bonds per nm², for the two new faces together.", "Another cut of this face gives 1.37 J/m², as the mean of its two sides."]}, "run_times": {"this_property": ["The learned potential PET-OMat, first guess at the structure, which DFT may not use (8 atoms): 7 s on 4 vCPUs (Intel Xeon).", "The learned potential PET-OMat, screening and relaxations of candidate slabs, 3 runs (at most 112 atoms): from 43 s (1 face) to 3.8 min (13 faces) on 16 vCPUs (AMD EPYC), summing to 5.3 min.", "r²SCAN relaxation in a fixed cell, 6 runs (cell with vacuum): from 24 s (24 atoms, 54 k-points, 5 steps) to 3.2 min (24 atoms, 45 k-points, 5 steps) on 16 vCPUs, summing to 9.6 min.", "r²SCAN single point, 11 runs: from 22 s (16 atoms, 169 k-points, cell with vacuum) to 2.9 min (16 atoms, 833 k-points) on 16 vCPUs, summing to 13 min.", "Together these used 7.4 vCPU-hours.", "These runs were for 6 cuts of its faces together."]}}